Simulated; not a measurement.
{"formula": "K2U2NpS6", "space_group": "C2/m", "property": "orbital make-up of the electronic states", "method": {"name": "r²SCAN+rVV10, with Löwdin's projections of the states", "program": "our DFT code", "known_error": "In our tests on 61 crystals, our DFT code and VASP agreed within 0.05 eV on a centre and 1 point on a share nine times in ten, but another choice of orbitals often changes a share by 10 to 60% of itself, and typically moves a centre by 0.1 eV, or by 0.3 for an early metal's d and 0.7 for a metal's p."}, "notes": ["Our DFT code projects the states on free atoms' orbitals, made orthogonal by Löwdin's method, and our own script averages over energy, so counts and shares are approximate.", "A shell's centre is the mean energy of the middle 80% of its filled states, over all its element's atoms, and its marks are the means around their 10% and 90% points. Its count includes its share of the bonds, so a formally empty shell has one too.", "Energies are from the Fermi level, and states are counted down to −12 eV, or −17 for K 3p, U 6d, Np 6d and S 3p. A shell may have gaps between its marks, so its centre is a mean and needn't be a level. Weight in a distant band can pull a mark far out, and the centre too.", "In reality the 5f states of U and Np are much changed by spin–orbit coupling and by correlation, which are left out, so their figures are only a rough guide.", "Densities of states are of both spins, and are converged to about 5%, except beside narrow peaks and in dips. Those at the Fermi level are averaged over about 0.1 eV, so beside a steep edge they take in its tail.", "The empty d shell of K isn't projected on, though those of Ca, Sr and Ba are. So the other atoms' figures take in part of that weight, and can read up to about a fifth higher than they would beside one of those three.", "The rest of the states lies in shells that aren't named, such as most elements' outer s, or in no orbital, as between the atoms. Most metals' empty p shells aren't projected on, so their neighbours' counts and shares take in part of that weight.", "The d shells of U and Np are wide enough to take in part of the neighbours' states, so their weight in the filled states and at the Fermi level can be too high.", "The remaining notes are on the crystal's structure and ground state.", "A partly filled 5f shell has several states in r²SCAN, and a calculation can end in one that is up to 0.1 eV per atom above the lowest, with another gap and another ranking of the magnetic orders.", "The ground state's moments on uranium and neptunium are the spins alone, without the orbital moments that spin–orbit coupling brings. The real moments on uranium and neptunium, and their order, may be quite different, or they may vanish.", "r²SCAN puts the filled 5f levels of uranium and neptunium too high and the empty ones too low, which can close a gap, and then makes its magnetic order unreliable.", "r²SCAN+rVV10 can give a metal moments that are too large, or that the real one lacks, and can choose the wrong order."], "caution": "The crystal's structure or ground state is in some doubt; see the notes after the results.", "values": {"filled_shells": {"K 3p": {"electrons_per_atom": 6.0, "centre_eV": -14.77, "lower_mark_eV": -14.9, "upper_mark_eV": -14.6}, "U 6d": {"electrons_per_atom": 2.2, "centre_eV": null, "lower_mark_eV": null, "upper_mark_eV": -2.7}, "U 5f": {"electrons_per_atom": 3.0, "centre_eV": -0.82, "lower_mark_eV": -3.1, "upper_mark_eV": -0.2}, "Np 6d": {"electrons_per_atom": 1.9, "centre_eV": null, "lower_mark_eV": null, "upper_mark_eV": -2.8}, "Np 5f": {"electrons_per_atom": 4.1, "centre_eV": -1.09, "lower_mark_eV": -2.6, "upper_mark_eV": -0.8}, "S 3p": {"electrons_per_atom": 4.6, "centre_eV": -3.53, "lower_mark_eV": -4.6, "upper_mark_eV": -2.7}}, "states_at_the_fermi_level_per_eV_per_atom": 0.15, "mean_states_per_eV_per_atom_in_ranges_from_the_fermi_level": {"−1.5 to 0 eV": 0.55, "−0.3 to 0 eV": 0.31, "0 to 0.3 eV": 0.17, "0 to 1.5 eV": 0.78}, "shares_at_the_fermi_level_percent": {"U 5f": 75, "U 6d": 7, "S 3p": 7, "Np 6d": 4, "Np 5f": 3, "the rest": 3}, "states_at_the_fermi_level_per_eV_per_atom_of_its_element": {"U 6d": 0.061, "U 5f": 0.62, "Np 6d": 0.073, "Np 5f": 0.045, "S 3p": 0.02}}, "structure": {"cell": {"a": 7.105, "b": 12.239, "c": 7.707, "beta": 107.79}, "sites": [["K", "4g", 0, 0.1665, 0], ["U", "4h", 0, 0.3348, 0.5], ["Np", "2c", 0, 0, 0.5], ["S", "4i", 0.2693, 0, 0.2997], ["S", "8j", 0.2313, 0.1706, 0.7003]], "relaxed_in": "r²SCAN+rVV10", "starting_structure": "a calculated one from the Alexandria database"}, "ground_state": {"method": "r²SCAN+rVV10", "program": "our DFT code", "energy_above_hull_meV_per_atom": 25, "magnetic_order": "ferromagnetic"}, "notes_on_the_results": {"notes": ["Part of U 6d lies far down, among the s bands, which pull its lower mark down to −13.2 eV, and can pull its centre too, which comes out at −5.24 eV, so neither is given as a value.", "Part of Np 6d lies far down, among the s bands, which pull its lower mark down to −13.2 eV, and can pull its centre too, which comes out at −5.12 eV, so neither is given as a value.", "Within 1.5 eV of the Fermi level the density of states, per eV and atom and averaged over about 0.1 eV, is highest (1.68) at the upper end of that range. Unaveraged, it is under 0.002, as in a gap or a very light band, from about −2.48 to −1.12 eV.", "The remaining notes are on the crystal's structure and ground state.", "The ground state's bands, in r²SCAN+rVV10, touch or overlap only slightly, and that functional can close a real gap.", "Spin–orbit coupling takes the ground state's density of states at the Fermi level from 0.15 to 0.22 per eV per atom."]}, "run_times": {"this_property": ["Our DFT code, r²SCAN+rVV10 single point with density of states (11 atoms, 180 k-points, 1,089-point k-mesh for the density of states, spin-polarised): 11 min on 16 vCPUs (Intel Xeon)."]}}